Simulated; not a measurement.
{"formula": "SnGeO4", "space_group": "Cmmm", "property": "infrared spectrum", "method": {"name": "r²SCAN, from the harmonic vibrations at Γ and the Born charges", "program": "dft", "known_error": "In our tests of r²SCAN on 200 measured infrared and Raman lines of 41 crystals, half of the frequencies were within 1.6% and nine in ten within 7%, soft ones worst, but no intensity was compared with a measurement."}, "notes": ["By symmetry, the optical modes are 2Ag + 2B1g + B2g + B3g, seen in Raman spectra alone; and 3B1u + 3B2u + 3B3u, seen in infrared spectra alone.", "Only a few kinds of bond are examined in naming a mode's motion, so it may also stretch others.", "The lines are at their harmonic, transverse frequencies. Stability away from Γ wasn't calculated. Intensities are areas, averaged over directions and for a mole of the formula as it's written. A relative one has the largest as 100, and is null where symmetry forbids the line. Brackets give the direction of the field that is absorbed. Only the main shares of the kinetic energy are given.", "The values leave out spin–orbit coupling.", "The remaining notes are on the crystal's structure and ground state.", "The gap of an oxide of Zn, Cd, In or tetravalent Sn in r²SCAN is often half the real one."], "values": {"infrared_active_lines": 9, "strongest_line_cm-1": 418, "its_intensity_km_per_mol": 1507, "total_intensity_km_per_mol": 4809, "highest_polar_longitudinal_frequency_cm-1": 821, "lines": [{"frequency_cm-1": 133, "symmetry": "B1g", "relative_intensity": null, "raman_active": true, "kinetic_energy": "O 100%"}, {"frequency_cm-1": 172, "symmetry": "B1u (∥ c)", "relative_intensity": 2, "raman_active": false, "kinetic_energy": "Ge 58%, Sn 36%"}, {"frequency_cm-1": 246, "symmetry": "B2u (∥ b)", "relative_intensity": 40, "raman_active": false, "kinetic_energy": "O 77%, Sn 23%"}, {"frequency_cm-1": 282, "symmetry": "B3u (∥ a)", "relative_intensity": 21, "raman_active": false, "kinetic_energy": "O 58%, Sn 37%"}, {"frequency_cm-1": 326, "symmetry": "B2u (∥ b)", "relative_intensity": 0, "raman_active": false, "kinetic_energy": "Ge 62%, Sn 29%"}, {"frequency_cm-1": 363, "symmetry": "B3u (∥ a)", "relative_intensity": 31, "raman_active": false, "kinetic_energy": "Ge 66%, O 24%"}, {"frequency_cm-1": 402, "symmetry": "B3g", "relative_intensity": null, "raman_active": true, "kinetic_energy": "O 100%", "motion": "stretches Ge–O"}, {"frequency_cm-1": 418, "symmetry": "B1u (∥ c)", "relative_intensity": 100, "raman_active": false, "kinetic_energy": "O 78%", "motion": "stretches Ge–O"}, {"frequency_cm-1": 423, "symmetry": "B1g", "relative_intensity": null, "raman_active": true, "kinetic_energy": "O 100%"}, {"frequency_cm-1": 541, "symmetry": "B2g", "relative_intensity": null, "raman_active": true, "kinetic_energy": "O 100%"}, {"frequency_cm-1": 581, "symmetry": "B2u (∥ b)", "relative_intensity": 55, "raman_active": false, "kinetic_energy": "O 90%", "motion": "stretches Ge–O"}, {"frequency_cm-1": 608, "symmetry": "B1u (∥ c)", "relative_intensity": 10, "raman_active": false, "kinetic_energy": "O 92%"}, {"frequency_cm-1": 655, "symmetry": "Ag", "relative_intensity": null, "raman_active": true, "kinetic_energy": "O 100%", "motion": "stretches Ge–O"}, {"frequency_cm-1": 658, "symmetry": "B3u (∥ a)", "relative_intensity": 59, "raman_active": false, "kinetic_energy": "O 93%", "motion": "stretches Ge–O"}, {"frequency_cm-1": 808, "symmetry": "Ag", "relative_intensity": null, "raman_active": true, "kinetic_energy": "O 100%", "motion": "stretches Ge–O"}]}, "structure": {"cell": {"a": 6.428, "b": 6.544, "c": 3.043}, "sites": [["Sn", "2a", 0, 0, 0], ["Ge", "2c", 0.5, 0, 0.5], ["O", "4h", 0.2084, 0, 0.5], ["O", "4i", 0, 0.3166, 0]], "relaxed_in": "r²SCAN", "starting_structure": "a calculated one from the Open Quantum Materials Database"}, "ground_state": {"method": "r²SCAN", "program": "dft", "energy_above_hull_meV_per_atom": 51, "magnetic_order": "none"}, "notes_on_the_results": {"notes": ["The Born charges, as means over directions and each element's atoms, are 4.26 for Sn, 4.29 for Ge and −2.14 for O. A line's dipole needn't follow from the mean Born charges, since their principal values run from −2.92 to −1.34 for O.", "The remaining notes are on the crystal's structure and ground state.", "The crystal's relaxation began in space group P2/m with 6 atoms in the primitive cell, and ended within 0.03 Å of the higher symmetry of space group Cmmm."]}, "run_times": {"this_property": ["r²SCAN DFPT Γ-point phonons, permittivity and Born charges with their ground state (6 atoms, 216 k-points, further k-points of its own for the field's response): 22 s on 16 vCPUs (AMD EPYC)."]}}